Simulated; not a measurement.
{"formula": "RbTlS4", "space_group": "P1", "property": "Bader charges", "method": {"name": "r²SCAN+rVV10, with Bader's analysis of the density", "program": "our DFT code", "known_error": "In our tests on over 100 crystals, our DFT code's and VASP's mean charges of an element differed by 0.01 e in the median, and by about 0.3 e at most, in perchlorates, where our DFT code's match a calculation with all the electrons."}, "notes": ["Sites are numbered by element in the order of the structure's list, and are given only where an element's atoms differ by 0.05 e or more.", "A Bader charge is not an oxidation state: in a salt it's usually smaller, and in an alloy it also counts how the atoms share the space.", "Our own script averages the atoms' charges, and gives any maximum of the density on a bond between two like atoms of a non-metal or metalloid to those atoms.", "The values leave out spin–orbit coupling.", "The remaining notes are on the crystal's structure and ground state.", "The gap in r²SCAN+rVV10 is typically 20 to 30% too narrow, by our tests.", "With spin–orbit coupling a gap in r²SCAN+rVV10 is usually too narrow, so it needn't be nearer the real one than the gap without."], "structure": {"cell": {"a": 5.078, "b": 5.203, "c": 6.648, "alpha": 84.3, "beta": 82.47, "gamma": 79.26}, "sites": [["Rb", "1a", 0, 0, 0], ["Tl", "1a", 0.1638, 0.3723, 0.426], ["S", "1a", 0.4666, 0.7496, 0.6213], ["S", "1a", 0.4981, 0.4451, 0.8491], ["S", "1a", 0.5657, 0.5825, 0.1158], ["S", "1a", 0.8315, 0.8651, 0.5332]], "relaxed_in": "r²SCAN+rVV10", "starting_structure": "a calculated one from the Alexandria database"}, "values": {"mean_charges_e": {"Rb": 0.83, "Tl": 0.58, "S": -0.35}, "charges_of_unlike_sites_e": {"S1": -0.13, "S2": -0.19, "S3": -0.57, "S4": -0.52}, "mean_basin_volumes_Å3": {"Rb": 27.5, "Tl": 32.8, "S": 27.6}}, "ground_state": {"method": "r²SCAN+rVV10", "program": "our DFT code", "energy_above_hull_meV_per_atom": 33, "magnetic_order": "none"}, "run_times": {"this_property": ["Our DFT code, r²SCAN+rVV10 single point with Bader charges (6 atoms, 252 k-points): 15 s on 4 vCPUs (AMD EPYC 9R45)."]}}